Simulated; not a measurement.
{"formula": "Cs3La2Br9", "space_group": "R-3c", "property": "Bader charges", "method": {"name": "r²SCAN+rVV10, with Bader's analysis of the density", "program": "our DFT code", "known_error": "In our tests on over 100 crystals, our DFT code's and VASP's mean charges of an element differed by 0.01 e in the median, and by about 0.3 e at most, in perchlorates, where our DFT code's match a calculation with all the electrons."}, "notes": ["A Bader charge is not an oxidation state: in a salt it's usually smaller, and in an alloy it also counts how the atoms share the space.", "Our own script averages the atoms' charges, and gives any maximum of the density on a bond between two like atoms of a non-metal or metalloid to those atoms.", "The remaining notes are on the crystal's structure and ground state.", "The gap of a halide in r²SCAN+rVV10 is typically 25 to 35% too narrow, by our tests."], "values": {"mean_charges_e": {"Cs": 0.87, "La": 1.98, "Br": -0.73}, "mean_basin_volumes_Å3": {"Cs": 40.5, "La": 21.9, "Br": 41.3}}, "structure": {"cell": {"a": 13.968, "c": 19.096}, "sites": [["Cs", "18e", 0.3319, 0, 0.25], ["La", "12c", 0, 0, 0.1418], ["Br", "18e", 0.8408, 0, 0.25], ["Br", "36f", 0.013, 0.1919, 0.4193]], "relaxed_in": "r²SCAN+rVV10", "starting_structure": "a calculated one from the Alexandria database"}, "ground_state": {"method": "r²SCAN+rVV10", "program": "our DFT code", "energy_above_hull_meV_per_atom": 44, "magnetic_order": "none"}, "run_times": {"this_property": ["Our DFT code, r²SCAN+rVV10 single point with Bader charges (28 atoms, 50 k-points): 21 s on 16 vCPUs (Intel Xeon)."]}}